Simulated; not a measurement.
{"material": "P6₃/mmc Ru(10-10) on Cmce CoGe₂(201)", "family": "joints between two conductors", "design": {"substrate": "CoGe2", "film": "Ru", "fit": 1}, "method": "One abrupt interface between two stoichiometric slabs in vacuum, at 0 K, with the film strained to the substrate. Indices are on the axes of each space group's standard setting. Each crystal was relaxed beforehand in r²SCAN+rVV10 in VASP. The learned potential PET-MAD ranked its faces and endings, and with D3 chose the arrangement, and but for magnetic metals and some other magnets set the film's thinning and inner displacements and each slab's far face, which DFT holds as they are. r²SCAN+rVV10 in our DFT code (PAW, 480 eV, dipole correction) relaxed up to 6 Å on each side of the interface, and the same atoms of each slab alone, for up to three pairs of endings. The values are those of the pair with the highest work of separation less the cost of its two cuts, which is the potential's less what the bare slabs gain in DFT.", "check_against_measurements": {"summary": "The works were compared with published values for 30 pairs. The 6 pairs of solid elements, whose values rest on estimated surface energies, were 0.27 J/m² off (root mean square), but the 24 of a metal on a carbide, nitride or boride, mostly measured as liquid drops and then raised by 28% (the median by which the solid metals' calculated surface energies exceed their liquids' measured surface tensions), were 1.3 J/m² too high on average, and their differences hardly beat predicting none (1.15 against 1.26 J/m²). The work functions of 41 faces, nearly all of elements, were 0.31 eV off, and 0.11 eV too low on average. Works between other compounds, and the distance, are unchecked. About a fifth of the library was added after this comparison: most of its magnets, ordered alloys and semimetals, every crystal of over 24 atoms, and those with Pr, Nd or a noble gas.", "properties": {"work of separation": {"bar": "missed, with an error in a change of 1.18 J/m², against a bar of 0.45 and 1.44 for predicting no change", "least_change_taken_as_resolved": "1.45 J/m²"}, "contact potential": {"bar": "missed, with an error in a change of 0.41 eV, against a bar of 0.30 and 0.82 for predicting no change", "least_change_taken_as_resolved": "0.45 eV"}}}, "warnings": ["Nothing tests how far the two crystals would react in time, or whether this interface could be grown. Other faces, endings or oxygen contents can give very different values."], "substrate": {"formula": "CoGe2", "space_group": "Cmce", "lattice_lengths_A": [10.748, 5.582, 5.584], "face": "(201)", "cells_in_the_ending": 1, "outer_planes_before_relaxing": "CoGe, CoGe₂ at 0.4 Å, Ge at 0.7 Å, CoGe at 2.1 Å", "on_the_relaxed_bare_face": "each element's outermost atom lies at a depth of 0.0 Å for Ge and 0.3 Å for Co", "bare_work_function_eV": 4.82}, "film": {"formula": "Ru", "space_group": "P6_3/mmc", "lattice_lengths_A": [2.699, 2.699, 4.267], "face": "(10-10)", "cells_in_the_ending": 1, "outer_planes_before_relaxing": "Ru, Ru at 0.8 Å, Ru at 2.3 Å", "note": "The lattice lengths are the unstrained crystal's, and the bare levels the strained film's.", "bare_work_function_eV": 4.86}, "fit": "8 cells of Ru(10-10) on 2 of CoGe₂(201), with [0001] along [1-1-2], in 86.5 Å² and 152 atoms; the film is strained by −1.5% and −4.7% in the plane and +2.1% along its normal", "values": {"work_of_separation_J_per_m2": 3.81, "shortest_distance_across_A": 2.3, "contact_potential_eV": 0.04}, "standard_errors": {}, "definitions": {"work_of_separation_J_per_m2": "The energy to part the interface into two relaxed slabs, with the film still strained.", "shortest_distance_across_A": "The shortest distance between an atom of the substrate and one of the film.", "contact_potential_eV": "The film's work function less the substrate's, on the bare faces that join."}, "search": ["the learned potential PET-MAD, with D3's dispersion, relaxed 32 placings, and has a work of separation of 3.82 J/m² for this one", "CoGe₂ ends, before relaxing and in one cell of its face, in CoGe, CoGe₂ at 0.4 Å, Ge at 0.7 Å, CoGe at 2.1 Å", "Ru ends, before relaxing and in one cell of its face, in Ru, Ru at 0.8 Å, Ru at 2.3 Å"], "other_endings": [], "bonding": "shortest distance across 2.30 Å (Ru–Co, the film's atom first); contacts within 1.17 times their covalent radii and 0.7 Å of both atoms' shortest: Ru–Co 12.7 per nm² at 2.30–2.89 Å, Ru–Ge 26.6 per nm² at 2.36–3.02 Å", "structure": {"cell_A": [[2.791, 7.75, 0.0], [-11.164, 0.0, 0.0], [0.0, 0.0, 35.84]], "symbols": "Ge Co Ge Ge Co Ge Ge Co Ge Ge Co Ge Ge Co Ge Ge Co Ge Ge Co Ge Ge Co Ge Ge Co Ge Ge Co Ge Ge Co Ge Ge Co Ge Ge Co Ge Ge Co Ge Ge Co Ge Ge Co Ge Ge Co Ge Ge Co Ge Ge Co Ge Ge Co Ge Ge Co Ge Ge Co Ge Ge Co Ge Ge Co Ge Ru Ru Ru Ru Ru Ru Ru Ru Ru Ru Ru Ru Ru Ru Ru Ru Ru Ru Ru Ru Ru Ru Ru Ru Ru Ru Ru Ru Ru Ru Ru Ru Ru Ru Ru Ru Ru Ru Ru Ru Ru Ru Ru Ru Ru Ru Ru Ru Ru Ru Ru Ru Ru Ru Ru Ru Ru Ru Ru Ru Ru Ru Ru Ru Ru Ru Ru Ru Ru Ru Ru Ru Ru Ru Ru Ru Ru Ru Ru Ru", "substrate_atoms": 72, "positions_from_the_learned_potential_A": [[-4.06, 4.34, 6.88], [-5.54, 2.55, 7.2], [-1.39, 0.6, 7.1], [-4.19, 0.56, 7.14], [-2.81, 6.34, 7.3], [-6.69, 4.68, 7.35], [-4.76, 6.12, 8.67], [-2.8, 4.53, 9.09], [-1.4, 2.55, 9.06], [-4.15, 2.55, 9.09], [-2.79, 0.57, 9.21], [-7.5, 6.81, 9.41], [-0.88, 0.32, 10.68], [-5.59, 6.55, 10.97], [-6.99, 4.56, 11.02], [-4.21, 4.58, 11.03], [-5.59, 2.58, 11.06], [-3.68, 1.08, 11.39], [-1.91, 2.37, 12.61], [-5.59, 0.82, 12.84], [-6.95, 6.59, 12.96], [-4.18, 6.57, 12.98], [-2.81, 4.59, 13.04], [-4.71, 3.09, 13.32], [-6.45, 4.39, 14.54], [-2.8, 2.85, 14.91], [-4.14, 0.83, 14.78], [-1.38, 0.89, 14.83], [-5.59, 6.66, 15.02], [-3.72, 5.08, 15.35], [-7.56, 6.44, 16.46], [-5.69, 4.82, 16.8], [-4.17, 2.87, 17.04], [-1.42, 2.85, 16.85], [-5.45, 0.72, 16.65], [-4.7, 7.22, 17.2], [1.52, 4.34, 6.88], [0.05, 2.55, 7.2], [-6.98, 0.6, 7.1], [-9.77, 0.56, 7.14], [-8.39, 6.34, 7.3], [-1.1, 4.68, 7.35], [0.82, 6.12, 8.67], [-8.39, 4.53, 9.09], [-6.98, 2.55, 9.06], [-9.74, 2.55, 9.09], [-8.37, 0.57, 9.21], [-1.92, 6.81, 9.41], [-6.46, 0.32, 10.68], [-0.01, 6.55, 10.97], [-1.41, 4.56, 11.02], [1.37, 4.58, 11.03], [-0.01, 2.58, 11.06], [-9.26, 1.08, 11.39], [-7.49, 2.35, 12.57], [0.02, 0.84, 12.92], [-1.42, 6.57, 12.92], [1.43, 6.59, 12.91], [-8.37, 4.62, 13.03], [0.86, 3.11, 13.3], [-0.9, 4.38, 14.59], [-8.33, 2.83, 14.77], [-9.79, 0.86, 14.92], [-6.95, 0.84, 14.82], [0.01, 6.58, 14.79], [-9.25, 5.1, 15.26], [-1.99, 6.24, 16.9], [0.0, 4.91, 16.8], [-9.63, 2.82, 16.67], [-6.88, 2.81, 16.74], [-0.02, 0.99, 17.0], [0.67, 7.21, 16.87], [-8.75, 4.86, 28.96], [-8.22, 2.44, 28.22], [-7.53, 4.38, 26.68], [-7.0, 1.96, 25.87], [-8.75, 4.87, 24.3], [-8.23, 2.45, 23.5], [-7.52, 4.38, 21.91], [-7.02, 1.97, 21.16], [-8.74, 4.85, 19.6], [-8.26, 2.44, 18.74], [-10.14, 0.99, 28.96], [-6.83, 6.32, 28.22], [-8.92, 0.51, 26.68], [-5.61, 5.83, 25.87], [-10.15, 0.99, 24.3], [-6.83, 6.31, 23.5], [-8.92, 0.51, 21.95], [-5.59, 5.83, 21.13], [-10.14, 0.98, 19.61], [-6.82, 6.33, 18.73], [-0.03, 5.83, 28.96], [0.5, 3.41, 28.22], [1.2, 5.35, 26.68], [-9.45, 2.93, 25.87], [-0.03, 5.84, 24.3], [0.49, 3.42, 23.47], [1.18, 5.35, 21.89], [-9.45, 2.92, 21.14], [-0.03, 5.82, 19.54], [0.49, 3.39, 18.77], [-1.42, 1.96, 28.96], [1.89, 7.29, 28.22], [-0.2, 1.47, 26.68], [-8.05, 6.8, 25.87], [-1.42, 1.96, 24.3], [1.89, 7.29, 23.47], [-0.21, 1.47, 21.89], [-8.03, 6.79, 21.15], [-1.44, 1.93, 19.51], [1.93, 7.24, 18.86], [-2.47, 6.8, 28.96], [-1.94, 4.38, 28.22], [-1.25, 6.32, 26.68], [-0.72, 3.9, 25.87], [-2.47, 6.8, 24.3], [-1.94, 4.38, 23.49], [-1.25, 6.33, 21.9], [-0.74, 3.89, 21.1], [-2.45, 6.83, 19.62], [-1.94, 4.42, 18.68], [-3.86, 2.93, 28.96], [-3.34, 0.5, 28.22], [-2.64, 2.44, 26.68], [-2.12, 0.02, 25.87], [-3.87, 2.93, 24.3], [-3.34, 0.5, 23.5], [-2.63, 2.43, 21.91], [-2.13, 0.02, 21.09], [-3.84, 2.92, 19.58], [-3.41, 0.51, 18.6], [-7.7, 0.02, 28.96], [-4.39, 5.35, 28.22], [-3.69, 7.29, 26.68], [-3.17, 4.87, 25.87], [-7.7, 0.02, 24.3], [-4.39, 5.35, 23.48], [-3.69, 7.29, 21.92], [-3.15, 4.86, 21.14], [-7.72, 0.05, 19.63], [-4.36, 5.35, 18.82], [-6.31, 3.9, 28.96], [-5.78, 1.47, 28.22], [-5.08, 3.41, 26.68], [-4.56, 0.99, 25.87], [-6.31, 3.9, 24.3], [-5.78, 1.48, 23.48], [-5.08, 3.42, 21.9], [-4.57, 1.01, 21.14], [-6.32, 3.92, 19.54], [-5.81, 1.5, 18.83]], "relaxed_positions_A": [[-4.06, 4.34, 6.88], [-5.54, 2.55, 7.2], [-1.39, 0.6, 7.1], [-4.19, 0.56, 7.14], [-2.81, 6.34, 7.3], [-6.69, 4.68, 7.35], [-4.76, 6.12, 8.67], [-2.8, 4.53, 9.09], [-1.4, 2.55, 9.06], [-4.15, 2.55, 9.09], [-2.79, 0.57, 9.21], [-7.5, 6.81, 9.41], [-0.88, 0.32, 10.68], [-5.59, 6.55, 10.97], [-6.99, 4.56, 11.02], [-4.21, 4.58, 11.03], [-5.59, 2.58, 11.06], [-3.68, 1.08, 11.39], [-1.91, 2.38, 12.6], [-5.58, 0.84, 12.84], [-6.94, 6.59, 12.99], [-4.18, 6.58, 12.99], [-2.79, 4.6, 13.1], [-4.7, 3.11, 13.32], [-6.45, 4.4, 14.55], [-2.78, 2.86, 14.92], [-4.12, 0.84, 14.76], [-1.37, 0.91, 14.84], [-5.58, 6.67, 15.08], [-3.71, 5.1, 15.37], [-7.57, 6.48, 16.55], [-5.68, 4.81, 16.78], [-4.09, 2.89, 17.13], [-1.34, 2.88, 16.79], [-5.39, 0.7, 16.67], [-4.68, 7.19, 17.27], [1.52, 4.34, 6.88], [0.05, 2.55, 7.2], [-6.98, 0.6, 7.1], [-9.77, 0.56, 7.14], [-8.39, 6.34, 7.3], [-1.1, 4.68, 7.35], [0.82, 6.12, 8.67], [-8.39, 4.53, 9.09], [-6.98, 2.55, 9.06], [-9.74, 2.55, 9.09], [-8.37, 0.57, 9.21], [-1.92, 6.81, 9.41], [-6.46, 0.32, 10.68], [-0.01, 6.55, 10.97], [-1.41, 4.56, 11.02], [1.37, 4.58, 11.03], [-0.01, 2.58, 11.06], [-9.26, 1.08, 11.39], [-7.49, 2.33, 12.6], [0.02, 0.85, 12.94], [-1.4, 6.58, 12.92], [1.44, 6.57, 12.9], [-8.35, 4.6, 13.05], [0.88, 3.11, 13.32], [-0.85, 4.39, 14.62], [-8.32, 2.85, 14.83], [-9.78, 0.86, 14.97], [-6.93, 0.85, 14.85], [0.03, 6.55, 14.82], [-9.23, 5.13, 15.3], [-1.98, 6.18, 17.16], [0.08, 4.92, 16.94], [-9.6, 2.85, 16.73], [-6.85, 2.77, 16.83], [-0.04, 0.99, 17.16], [0.65, 7.31, 16.85], [-8.81, 4.63, 29.07], [-8.29, 2.2, 28.32], [-7.59, 4.14, 26.79], [-7.07, 1.72, 25.98], [-8.82, 4.63, 24.41], [-8.3, 2.21, 23.58], [-7.6, 4.14, 22.0], [-7.08, 1.73, 21.23], [-8.78, 4.62, 19.68], [-8.31, 2.19, 18.78], [-10.21, 0.75, 29.07], [-6.89, 6.08, 28.32], [-8.99, 0.27, 26.79], [-5.67, 5.6, 25.98], [-10.21, 0.75, 24.41], [-6.9, 6.08, 23.58], [-8.99, 0.26, 22.03], [-5.65, 5.58, 21.2], [-10.22, 0.73, 19.65], [-6.86, 6.02, 18.81], [-0.09, 5.6, 29.07], [0.43, 3.17, 28.32], [1.13, 5.11, 26.79], [-9.51, 2.69, 25.98], [-0.09, 5.6, 24.41], [0.43, 3.18, 23.55], [1.12, 5.11, 21.98], [-9.52, 2.68, 21.19], [-0.1, 5.59, 19.63], [0.42, 3.17, 18.83], [-1.49, 1.72, 29.07], [1.83, 7.05, 28.32], [-0.27, 1.24, 26.79], [-8.12, 6.57, 25.98], [-1.49, 1.72, 24.41], [1.82, 7.05, 23.55], [-0.27, 1.23, 21.97], [-8.1, 6.57, 21.22], [-1.49, 1.69, 19.56], [1.86, 6.98, 18.86], [-2.53, 6.56, 29.07], [-2.01, 4.14, 28.32], [-1.31, 6.08, 26.79], [-0.79, 3.66, 25.98], [-2.54, 6.57, 24.41], [-2.01, 4.14, 23.57], [-1.3, 6.09, 22.01], [-0.81, 3.65, 21.16], [-2.52, 6.56, 19.74], [-1.98, 4.18, 18.73], [-3.93, 2.69, 29.07], [-3.41, 0.27, 28.32], [-2.71, 2.21, 26.79], [-2.18, -0.22, 25.98], [-3.93, 2.69, 24.41], [-3.4, 0.27, 23.57], [-2.7, 2.2, 22.01], [-2.19, -0.21, 21.15], [-3.91, 2.68, 19.67], [-3.48, 0.28, 18.7], [-7.77, -0.22, 29.07], [-4.45, 5.11, 28.32], [-3.75, 7.05, 26.79], [-3.23, 4.63, 25.98], [-7.77, -0.21, 24.41], [-4.45, 5.11, 23.57], [-3.75, 7.05, 22.02], [-3.21, 4.62, 21.22], [-7.78, -0.2, 19.71], [-4.43, 5.11, 18.84], [-6.37, 3.66, 29.07], [-5.85, 1.24, 28.32], [-5.15, 3.17, 26.79], [-4.63, 0.75, 25.98], [-6.37, 3.66, 24.41], [-5.85, 1.24, 23.56], [-5.15, 3.18, 22.0], [-4.64, 0.77, 21.22], [-6.37, 3.65, 19.62], [-5.88, 1.25, 18.85]], "largest_force_eV_per_A": 0.061}, "run_times": ["structure search with the learned potential PET-MAD and D3 (152 atoms): 192 s on 16 vCPUs (AMD EPYC).", "r²SCAN+rVV10 relaxation of a slab in our DFT code, 3 runs (72 to 152 atoms): 104 to 646 s each on 16 vCPUs (Intel Xeon).", "r²SCAN+rVV10 single point of a slab in our DFT code (152 atoms): 268 s on 60 vCPUs (Intel Xeon).", "r²SCAN+rVV10 single point of a slab in our DFT code, 2 runs (72 to 80 atoms): 64 to 120 s each on 16 vCPUs (Intel Xeon)."]}